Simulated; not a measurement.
{"fragment": "N2H4", "formula": "H4N2", "covered_by": "NH*, 14 in the cell, or 12.6 a nm²", "face": "Mo(321)", "about": "Part of a network of reactions for the thermal atomic layer deposition of Mo on itself. The slab was cut from the crystal at rev-vdW-DF2's lattice (a = 3.149 Å), and is 8.2 Å thick, with its lowest 45% of atoms held. It has narrow (110) terraces, between close-packed steps. In rev-vdW-DF2's tests of this slab with Cl, CO and an adatom, a finer k-mesh than the energies' moved an energy of adsorption by up to 0.02 eV (0.9%), a wider cell (where the site was the same) by 0.010 eV (0.5%), and more held layers by 0.007 eV (0.4%), where the percentages are of those energies' mean size.", "method": "Plane-wave PAW DFT in our DFT code. rev-vdW-DF2 made the structures and vibrations, from starts that learned potentials proposed, and r²SCAN+rVV10, optB88-vdW and RPBE are single points on those structures. optB88-vdW is close kin to rev-vdW-DF2, so their agreement shows little. RPBE has no dispersion, so it binds large fragments too weakly, to the slab and to each other. A star marks what is adsorbed. Energies are electronic, with no zero-point energy unless they say so. PET-MAD ran with D3 dispersion. The slab is Mo66, with its lowest 30 atoms held, in a cell of 1.11 nm² by 25 Å, with a dipole correction. Its k-mesh is 2×2 shifted for structures and 3×3 for energies, which are extrapolated from a Gaussian smearing of 0.2 eV. Each energy had a search for lower electronic states. rev-vdW-DF2's also tested for a magnet, and the other methods have spin only where it found one. In a bond or a structure the slab's atoms are marked (s) and the layer's (l), and z is from the slab's highest atom under the layer alone. Atoms count as bonded within 1.22 times the sum of their covalent radii plus 0.1 Å, and hollows of different stacking aren't told apart. Wavenumbers are with the slab held still, so by the reduced mass the stretch of a bond to one of its atoms is too low, by up to about half where that atom is much the lighter. The layer is held still too, so the stretch of a heavy atom's bond to one of its light atoms can be several times too low. The layer's copies are spectators, and whatever the equation names is added to them. Every structure has that same count, which stay whole on the slab but are arranged anew, and its energy is taken against the layer alone, as its own search arranged it, which needn't be the lowest way. What is added can squeeze the spectators into the rest of a small cell, which can cost more than on a wide face at this coverage. Only a metal atom that is added, bare or in a complex, may bond to spectators, and not if one of its ligands is their like. Any other bond to one counts as another species, and so as another step. Whether such a layer would form, or last at a process's temperature, isn't tested here.", "the_layer_alone_in_rev-vdW-DF2": {"copies_by_their_bonds": {"N to 3 Mo": 6, "N to 4 Mo": 6, "N to 2 Mo": 2}}, "known_errors": ["Against 9 binding energies of H, O and small molecules on Ru, Rh and Ir, derived from measurements, the mean absolute error was 0.33 eV (29% of the mean size) in rev-vdW-DF2, 0.49 (43%) in r²SCAN+rVV10, 0.33 (29%) in optB88-vdW and 0.29 (25%) in RPBE. In rev-vdW-DF2, all of them were too strong. RPBE's error is mostly that of NH₃ and two alkanes, which it binds too weakly or not at all. In rev-vdW-DF2, 7 differences between them of over 0.2 eV (0.61 on average) were 25% off, and 100% had the right sign. So rev-vdW-DF2 missed our pass mark (0.2 eV and 25%, with differences under 50% off and 85% right in sign). Trends between faces are barely tested. No measured case had a halogen, a precursor or a large ligand, or was on Mo or a compound.", "That check is of clean faces. Among spectators only two values were checked, water's binding among O on Ru and CO's barrier to burning among O on Rh (with 0.44 of a layer, against the measured 0.5), and the mean absolute error was 0.18 eV (20% of the mean size) in rev-vdW-DF2, 0.33 (37%) in r²SCAN+rVV10, 0.18 (21%) in optB88-vdW and 0.27 (30%) in RPBE. These are too few for a pass.", "A lower arrangement may exist. A fragment that is no step's reactant has seldom had such a start.", "Of 161 random states and tops on covered faces, a search twice as long from another seed found one lower by over 0.1 eV for 29 (18%), by 1.12 eV at most, and only a higher one for 25. It found one for 1 of the 2 that had none.", "In 14 random cases with no spin in the narrower cells, VASP's r²SCAN+rVV10 gave the saddles' heights over their two ends within 0.008 eV of this program's on average (1.0% of their mean size), and 0.04 eV at worst."], "search": "The learned potential PET-MAD relaxed 68 starts, and then 32 changes to the lowest. Some were set aside, as two spectators came within bonding distance (1 start); it bonded to a spectator (1 start). Another learned potential relaxed the lowest again. DFT relaxed 5 of the proposed structures.", "reaction": "N2H4(g) → N2H4*", "its_energy_eV": {"covered": {"rev-vdW-DF2": -1.12, "r²SCAN+rVV10": -1.24, "optB88-vdW": -1.16, "RPBE": -0.25, "range": "0.99 eV, 105% of their mean size (0.12 eV without RPBE)", "signs": "agree"}, "clean": {"rev-vdW-DF2": -1.87, "r²SCAN+rVV10": -2.05, "optB88-vdW": -1.85, "RPBE": -1.14}}, "rise_from_the_clean_face_eV": {"rev-vdW-DF2": 0.76, "r²SCAN+rVV10": 0.81, "optB88-vdW": 0.69, "RPBE": 0.88, "range": "0.19 eV, 24% of their mean size (0.12 eV without RPBE)", "signs": "agree"}, "in_rev-vdW-DF2": {"bonded": "N to 1 Mo (×2)", "bonded_on_the_clean_face": "N to 1 Mo (×2)", "bonds_to_the_slab_Å": {"N1–Mo(s)": [2.23], "N4–Mo(s)": [2.24]}, "own_bonds_Å": {"N1–H2": 1.03, "N1–H3": 1.03, "N1–N4": 1.56, "N4–H5": 1.03, "N4–H6": 1.03}, "bader_charge_e": -0.05, "bader_charges_e": {"N1": -0.73, "H2": 0.36, "H3": 0.35, "N4": -0.74, "H5": 0.36, "H6": 0.35}, "work_function_eV": {"the_layer_alone": 3.3, "with_it": 2.51}, "wavenumbers_cm-1": "126 153 176 193 369 373 451 514 1000 1026 1045 1207 1491 1523 3249 3259 3362 3367", "to_the_nearest_spectators_Å": ["N1–N(l) 2.82", "N1–N(l) 2.82", "N4–N(l) 2.87"], "structure_Å": "N1 0.00 0.00 2.06; H2 -0.23 -0.75 2.72; H3 0.85 0.46 2.40; N4 -1.15 1.05 2.11; H5 -1.88 0.69 2.74; H6 -0.77 1.91 2.53; Mo(s) 0.23 -0.79 -0.02; Mo(s) -1.89 1.18 -0.01; N(l) -1.26 -2.06 0.60; N(l) 1.60 0.77 -0.13; N(l) -0.40 2.66 -0.15"}, "run_times": ["a search for a fragment's layers with the learned potential PET-MAD (114 atoms): 2,376 s on 16 vCPUs (AMD EPYC).", "anneals by molecular dynamics, and relaxations with a learned potential, and not DFT (94 atoms): 99 s on one shared H100.", "relaxations with a learned potential, and not DFT, 2 runs (94 to 100 atoms): 1 to 2 s each on one shared H100.", "rev-vdW-DF2 relaxation of a slab in our DFT code, 9 runs (94 to 100 atoms): 85 to 327 s each on 16 vCPUs (AMD EPYC, Intel Xeon).", "rev-vdW-DF2 single point on a slab in our DFT code, with a search for lower electronic states, 3 runs (94 to 100 atoms): 27 to 545 s each on 16 vCPUs (AMD EPYC).", "a search for a fragment's poses with the learned potential PET-MAD (72 atoms): 180 s on 16 vCPUs (AMD EPYC).", "a search for a fragment's poses among spectators with the learned potential PET-MAD (100 atoms): 389 s on 16 vCPUs (Intel Xeon).", "r²SCAN+rVV10 single point on a slab in our DFT code, with a search for lower electronic states, 2 runs (94 to 100 atoms): 250 to 293 s each on 16 vCPUs (AMD EPYC, Intel Xeon).", "optB88-vdW single point on a slab in our DFT code, with a search for lower electronic states, 2 runs (94 to 100 atoms): 71 to 75 s each on 16 vCPUs (AMD EPYC).", "RPBE single point on a slab in our DFT code, with a search for lower electronic states, 2 runs (94 to 100 atoms): 47 to 61 s each on 16 vCPUs (AMD EPYC).", "rev-vdW-DF2 force constants of an adsorbate by finite differences in our DFT code (100 atoms): 489 s on 16 vCPUs (AMD EPYC)."]}